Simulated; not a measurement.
{"formula": "C24H26N2O18", "space_group": "P-1", "property": "refractive index and optical absorption", "method": {"name": "r²SCAN+rVV10 by independent particles, moved to HSE06's gap, without excitons, local fields, phonons or spin–orbit coupling", "program": "dft", "known_error": "In our tests on three crystals of molecules or rare-gas atoms the refractive index was 6 to 9% too high, partly because their relaxed cells are denser than the measured ones."}, "notes": ["Local fields, which are strong in a molecule or a molecular ion, would lower the index most along its bonds, and can halve the birefringence, though they hardly changed a carbonate's.", "The onsets rest on HSE06's gap, which is too narrow in such crystals, and leave out excitons, which lower a real edge and so take back much of that error, or reverse it. In our two tests, that gap lay 0.3 and 0.4 eV above the measured edge of absorption.", "Coordinates of k are in the reciprocal axes of the conventional cell.", "The remaining notes are on the crystal's structure and ground state.", "In a crystal of molecules, the gap in r²SCAN+rVV10 was typically 35 to 45% narrower than by G₀W₀ in our tests."], "structure": {"cell": {"a": 7.955, "b": 8.365, "c": 9.594, "alpha": 86.96, "beta": 89.03, "gamma": 72.52}, "sites": [["C", "2i", 0.0235, 0.2311, 0.06], ["C", "2i", 0.0484, 0.522, 0.3573], ["C", "2i", 0.0921, 0.623, 0.4695], ["C", "2i", 0.1685, 0.0822, 0.0197], ["C", "2i", 0.1918, 0.0382, 0.8816], ["C", "2i", 0.2701, 0.0245, 0.2722], ["C", "2i", 0.279, 0.9811, 0.122], ["C", "2i", 0.3185, 0.8645, 0.6877], ["C", "2i", 0.3199, 0.8943, 0.8411], ["C", "2i", 0.41, 0.839, 0.0834], ["C", "2i", 0.4181, 0.3643, 0.076], ["C", "2i", 0.4324, 0.7925, 0.9449], ["H", "2i", 0.0263, 0.5941, 0.2581], ["H", "2i", 0.0111, 0.2581, 0.5188], ["H", "2i", 0.1317, 0.5991, 0.6839], ["H", "2i", 0.1042, 0.1143, 0.8024], ["H", "2i", 0.1614, 0.5748, 0.0144], ["H", "2i", 0.1546, 0.4059, 0.3435], ["H", "2i", 0.215, 0.6498, 0.4443], ["H", "2i", 0.2252, 0.4195, 0.6021], ["H", "2i", 0.2139, 0.9567, 0.4549], ["H", "2i", 0.3639, 0.1558, 0.5848], ["H", "2i", 0.4766, 0.2591, 0.5122], ["H", "2i", 0.4973, 0.7614, 0.1622], ["H", "2i", 0.5095, 0.385, 0.2587], ["O", "2i", 0.0116, 0.7397, 0.8173], ["O", "2i", 0.0625, 0.6773, 0.0457], ["O", "2i", 0.1935, 0.9357, 0.3533], ["O", "2i", 0.2514, 0.9898, 0.6069], ["O", "2i", 0.3042, 0.4139, 0.9839], ["O", "2i", 0.3389, 0.1254, 0.3132], ["O", "2i", 0.3771, 0.7166, 0.6447], ["O", "2i", 0.4025, 0.2551, 0.5934], ["O", "2i", 0.4111, 0.4499, 0.1856], ["N", "2i", 0.1131, 0.5262, 0.6059]], "relaxed_in": "r²SCAN+rVV10", "starting_structure": "a measured one from the Crystallography Open Database"}, "values": {"refractive_index_at_long_wavelengths": 1.72, "electronic_permittivity": 2.96, "refractive_index_at_589_nm": 1.76, "refractive_index_at_589_nm_by_polarisation": {"at 32° from a": 1.56, "at 50° from c": 1.82, "at 41° from c": 1.88}, "birefringence_at_long_wavelengths": 0.282, "birefringence_at_589_nm": 0.323, "abbe_number": 24, "onset_of_direct_absorption_at_1_per_μm_eV": 4.23, "onset_above_band_gap_eV": 0.04, "onset_of_direct_absorption_at_10_per_μm_eV": 4.34, "direct_absorption_at_589_nm_per_μm": 0, "efficiency_of_an_ideal_solar_cell_0.5_μm_thick_by_direct_absorption_percent": 0.0}, "ground_state": {"method": "r²SCAN+rVV10", "program": "dft", "energy_above_hull_meV_per_atom": 139, "magnetic_order": "none"}, "notes_on_the_results": {"notes": ["Every transition is moved up by 1.01 eV, which makes the least direct gap 4.19 eV, as in HSE06. That is also its band gap, to within 0.02 eV.", "The transition across r²SCAN+rVV10's least direct gap, at the zone-boundary point k = (0.5, 0.5, 0.5), is forbidden or nearly so: its Kane energy 2|p|²/m is under 0.01 eV. The first transition at that point whose mean Kane energy is 1 eV or more lies 0.45 eV higher.", "Some polarisation reaches 1 per μm at 4.20 eV, and at 4.65 eV all of them do, a spread of 0.45 eV. The first polarisation lies at 52° from c and the last at 30° from b, 85° apart.", "Up to 11 eV, the mean ε₂, smoothed by 0.1 eV, has peaks of 2.7 at 4.6 eV, 1.8 at 5.1 eV, 2.2 at 6.1 eV and 1.9 at 8.2 eV."]}, "run_times": {"this_property": ["HSE06 single point with band energies (70 atoms, 8 k-points, bands at 5 k-points): 46 s on 16 vCPUs (Intel Xeon).", "r²SCAN+rVV10 single point with independent-particle optics (70 atoms, 36 k-points, 276 bands, k·p interpolation between the k-points): 88 s on 16 vCPUs (Intel Xeon).", "r²SCAN+rVV10 single point with independent-particle optics (70 atoms, 36 k-points, 1 k-point for the optics, 95 empty bands): 48 s on 16 vCPUs (Intel Xeon).", "Together these used 49 vCPU-minutes."]}}